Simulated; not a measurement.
{"formula": "SrPdSn", "space_group": "C2/m", "property": "plasma frequency and Fermi velocity", "method": {"name": "r²SCAN", "program": "The DFT code and BoltzTraP2 26.3.1", "known_error": "In our tests on 28 metals, its plasma frequencies missed the measured ones by 13% in the median and were mostly too high, most of all in the magnets Fe and FeSn, at 1.7 and 2.6 times the measured."}, "notes": ["BoltzTraP2 interpolated the bands from 1022 irreducible k-points. The sums over the Fermi surface are at 300 K, without spin–orbit coupling. The plasma frequency is Drude's, unscreened. All electrons are taken to have one mean free path λ, which isn't calculated. Correlations that make electrons heavier are left out."], "structure": {"cell": {"a": 12.043, "b": 4.701, "c": 5.741, "beta": 99.6}, "sites": [["Sr", "4i", 0.1185, 0, 0.3216], ["Pd", "4i", 0.2025, 0, 0.8656], ["Sn", "4i", 0.4027, 0, 0.1713]], "relaxed_in": "r²SCAN", "starting_structure": "a calculated one from the Alexandria database"}, "values": {"plasma_frequency_eV": 3.63, "rms_fermi_velocity_1e5_m_per_s": 5.28, "resistivity_times_mean_free_path_1e-16_ohm_m2": 21.8, "lowest_plasma_frequency_eV": 2.42, "highest_plasma_frequency_eV": 4.41, "resistivity_times_mean_free_path_along_best_axis_1e-16_ohm_m2": 14.8, "resistivity_times_mean_free_path_along_worst_axis_1e-16_ohm_m2": 40.5}, "ground_state": {"method": "r²SCAN", "program": "dft", "energy_above_hull_meV_per_atom": 21, "magnetic_order": "none"}, "notes_on_the_results": {"notes": ["The plasma frequency is 4.41 eV along b, 3.78 at 2° from a and 2.42 at 2° from the normal to the ab plane, with a root mean square of 3.63. On their own k-mesh, these sums have 0.48 states per eV and atom at the Fermi level.", "The resistivity times λ is 14.8 × 10⁻¹⁶ Ω m² along b, 22.1 at 4° from the normal to the bc plane and 40.5 at 4° from c, with a harmonic mean of 21.8.", "The remaining notes are on the crystal's structure and ground state.", "The crystal lies 21 meV per atom above another structure of this formula, one from Alexandria in space group P2_1/c."]}, "run_times": {"this_property": ["r²SCAN single point with band energies, 5 runs (6 atoms, 320 k-points): from 17 s (bands at 138 k-points) to 23 s (bands at 1,022 k-points) on 16 vCPUs (Intel Xeon), summing to 1.7 min.", "BoltzTraP2, band interpolation and Boltzmann transport, 3 runs (6 atoms, 4 bands): from 5 s (138 irreducible k-points) to 8 s (1,022 irreducible k-points) on 4 vCPUs (AMD EPYC), summing to 19 s.", "Together these used 28 vCPU-minutes."]}}